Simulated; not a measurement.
{"formula": "K2LiSnF6", "space_group": "R-3m", "property": "relaxed structure and formation energy", "method": {"name": "r²SCAN", "program": "dft", "known_error": "On oxides and halides in our tests, it missed measured formation enthalpies by 0.07 eV per atom and volumes by 1% on average. Its competing phases and elements may have used any of our builds. Put on one zero, their energies agreed within 0.13 meV per atom in nine of ten, but about one magnetic run in fifty ended in another state."}, "notes": ["The values with spin–orbit coupling rest on a further run, with no atom moved. All the others leave it out.", "The hull is built from a list of measured and predicted phases of these elements, in the same method. Most of those were relaxed by a learned potential and then loosely by DFT, which in a few left the potential's cell as it was.", "A label such as K1 counts that element's sites, in the structure's order.", "The formation energy is relative to bcc K, bcc Li, grey Sn and F₂ molecules.", "Our list of phases has no other structure of this formula, so none was compared.", "The gap of a halide in r²SCAN is typically 25 to 35% too narrow, by our tests."], "structure": {"cell": {"a": 5.911, "c": 31.819}, "sites": [["K", "6c", 0, 0, 0.1174], ["K", "6c", 0, 0, 0.2688], ["Li", "6c", 0, 0, 0.3963], ["Sn", "3a", 0, 0, 0], ["Sn", "3b", 0, 0, 0.5], ["F", "18h", 0.1581, 0.8419, 0.4646], ["F", "18h", 0.1644, 0.8356, 0.0518]], "relaxed_in": "r²SCAN", "before_relaxation": {"source": "a calculated one from the Open Quantum Materials Database", "space_group": "R-3m", "cell": {"a": 5.788, "c": 30.761}, "sites": [["K", "6c", 0, 0, 0.1197], ["K", "6c", 0, 0, 0.2759], ["Li", "6c", 0, 0, 0.402], ["Sn", "3a", 0, 0, 0], ["Sn", "3b", 0, 0, 0.5], ["F", "18h", 0.1634, 0.8366, 0.4632], ["F", "18h", 0.1656, 0.8344, 0.0523]]}}, "values": {"formation_energy_eV_per_atom": -2.87, "energy_above_hull_meV_per_atom": 80, "cohesive_energy_eV_per_atom": 4.05, "band_gap_eV": 2.62, "gap_is_direct": false, "least_direct_gap_eV": 2.77, "density_g_per_cm3": 3.29, "volume_Å3_per_atom": 16.05, "magnetic_order": "none", "formation_energy_with_spin_orbit_eV_per_atom": -2.866, "band_gap_with_spin_orbit_eV": 2.62, "least_direct_gap_with_spin_orbit_eV": 2.76, "dimensions_of_bonding": 3, "is_polar": false, "nearest_neighbours_Å": {"Li–F": 1.77, "Sn–F": 1.97, "K–F": 2.68}, "neighbours": {"K1": "12 F (3 at 2.68, 6 at 2.99 and 3 at 3.24 Å) [KF₁₂ anticuboctahedron]", "K2": "9 F (3 at 2.78 and 6 at 2.98 Å)", "Li": "6 F (3 at 1.77 and 3 at 2.71 Å) [LiF₆ octahedron, uneven bonds, angles 62 to 116°]", "Sn1": "6 F at 2.36 Å [SnF₆ octahedron, angles 76 to 104°]", "Sn2": "6 F at 1.97 Å [SnF₆ octahedron]", "F1": "1 Sn at 1.97 Å, 1 Li at 2.71 Å and 4 K (1 at 2.78, 2 at 2.99 and 1 at 3.24 Å)", "F2": "1 Li at 1.77 Å, 1 Sn at 2.36 Å and 3 K (1 at 2.68 and 2 at 2.98 Å)"}, "shortest_distances_of_other_pairs_Å": {"Li–Sn": 3.3, "K–Li": 3.41, "K–Sn": 3.74, "K–K": 3.81}, "lowest_mixture_of_other_formulas": [{"formula": "K2SnF6", "space_group": "P-3m1", "share_of_atoms": 0.45, "formation_energy_eV_per_atom": -2.989, "structure_is_from": "the Materials Project"}, {"formula": "KSnF3", "space_group": "P-1", "share_of_atoms": 0.25, "formation_energy_eV_per_atom": -2.711, "structure_is_from": "the Materials Project"}, {"formula": "LiF", "space_group": "Fm-3m", "share_of_atoms": 0.2, "formation_energy_eV_per_atom": -3.171, "structure_is_from": "the Materials Project"}, {"formula": "KF", "space_group": "Fm-3m", "share_of_atoms": 0.1, "formation_energy_eV_per_atom": -2.929, "structure_is_from": "the Materials Project"}], "energy_above_that_mixture_meV_per_atom": 80}, "notes_on_the_results": {"notes": ["DFT reaches this structure both by itself and after a learned potential has taken the relaxation's first steps. No distortion of lower symmetry was looked for, except any that an order of spins or orbitals brings, so the crystal may be unstable against one.", "Through its 6 F, Li shares a face with 1 Sn, and corners with 3 Sn. Through its 6 F, Sn1 shares corners with 6 Li. Through its 6 F, Sn2 shares faces with 2 Li. That count leaves out K.", "No moments survive from a start with parallel spins.", "The band gap is indirect, from a point near k = (0.32, 0.35, 0.5) to the zone-boundary point k = (0, 0, 1.5). The least direct gap lies at the zone-boundary point k = (0, 0, 1.5). Here k is in the reciprocal axes of the conventional cell."]}, "run_times": {"relaxation_and_ground_state": ["The learned potential PET-MAD, first guess at the structure, which DFT may not use (20 atoms): 17 s on 4 vCPUs (AMD EPYC).", "r²SCAN single point, 4 runs (20 atoms): from 10 s (25 k-points) to 31 s (196 k-points) on 4 vCPUs (Intel Xeon), summing to 87 s.", "r²SCAN relaxation, 2 runs (20 atoms): 20 s (25 k-points, 7 steps) and 28 s (32 k-points, 8 steps) on 4 vCPUs (Intel Xeon).", "r²SCAN single point with band energies (20 atoms, 32 k-points, bands at 40 k-points): 10 s on 16 vCPUs (Intel Xeon).", "r²SCAN single point with band energies (20 atoms, 32 k-points, bands at 17 k-points): 20 s on 4 vCPUs (Intel Xeon).", "r²SCAN+SOC single point with band energies (20 atoms, 25 k-points, bands at 10 k-points): 16 s on 16 vCPUs (Intel Xeon).", "Together these used 18 vCPU-minutes."]}}